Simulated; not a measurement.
{"formula": "AuCrO2", "space_group": "R-3m", "property": "orbital make-up of the electronic states", "method": {"name": "r²SCAN+U (U = 1 eV on Cr), with Löwdin's projections of the states", "program": "our DFT code", "known_error": "In our tests on eleven compounds of Cr to Ni, VASP's U, which acts on other orbitals than our DFT code's, gave the d states 1 to 9 points more of the valence edge, in one made the lowest empty state another band's, and moved the d states' centre up by up to 0.4 eV and the anion's p down by up to 0.6 in the five where those were compared, while another choice of orbitals often changes a share by 10 to 60% of itself."}, "notes": ["Our DFT code projects the states on free atoms' orbitals, made orthogonal by Löwdin's method, and our own script averages over energy, so counts and shares are approximate.", "A shell's centre is the mean energy of the middle 80% of its filled states, over all its element's atoms, and its marks are the means around their 10% and 90% points. Its count includes its share of the bonds, so a formally empty shell has one too.", "What a shell has below the lowest energy that is counted, as in the 2s bands of N, O and F, is left out, so its count can be short.", "Energies are from the valence-band top, and states are counted down to −12 eV. A shell may have gaps between its marks, so its centre is a mean and needn't be a level. Weight in a distant band can pull a mark far out, and the centre too.", "The U lowers the filled states of the shell that it acts on and raises the empty ones, so these figures depend on its size.", "The shares of the highest filled and the lowest empty state are means over any states that are degenerate with them. Those within 0.3 eV can differ, since a flatter band nearby can outweigh that state.", "The rest of the states lies in shells that aren't named, such as most elements' outer s, or in no orbital, as between the atoms. Most metals' empty p shells aren't projected on, so their neighbours' counts and shares take in part of that weight.", "These states are calculated without spin–orbit coupling, which would split Au 5d.", "The remaining notes are on the crystal's structure and ground state.", "In our tests on oxides, the gap in r²SCAN with a U missed measured ones by 0.5 eV on average, and was about as often too wide as too narrow.", "With spin–orbit coupling a gap in r²SCAN+U is usually too narrow, so it needn't be nearer the real one than the gap without.", "r²SCAN+U can choose the wrong magnetic order, or give one to a crystal that really has none."], "values": {"filled_shells": {"Au 5d": {"electrons_per_atom": 9.5, "centre_eV": -3.42, "lower_mark_eV": -5.9, "upper_mark_eV": -1.5}, "Cr 3d": {"electrons_per_atom": 4.1, "centre_eV": -3.24, "lower_mark_eV": -6.8, "upper_mark_eV": -1.4}, "O 2p": {"electrons_per_atom": 5.0, "centre_eV": -5.1, "lower_mark_eV": -7.3, "upper_mark_eV": -2.2}}, "shares_within_0.3_eV_of_the_valence_band_top_percent": {"Au 5d": 58, "O 2p": 19, "Cr 3d": 9, "the rest": 14}, "shares_within_0.3_eV_of_the_conduction_band_bottom_percent": {"Cr 3d": 47, "Au 5d": 11, "O 2p": 9, "the rest": 33}, "shares_of_the_highest_filled_state_percent": {"Au 5d": 59, "O 2p": 19, "Cr 3d": 9, "the rest": 13}, "shares_of_the_lowest_empty_state_percent": {"Cr 3d": 50, "Au 5d": 11, "O 2p": 5, "the rest": 34}}, "structure": {"cell": {"a": 3.019, "c": 18.325}, "sites": [["Au", "3a", 0, 0, 0], ["Cr", "3b", 0, 0, 0.5], ["O", "6c", 0, 0, 0.1133]], "relaxed_in": "r²SCAN+U (U = 1 eV on Cr)", "starting_structure": "a calculated one from the Open Quantum Materials Database"}, "ground_state": {"method": "r²SCAN+U", "program": "our DFT code", "energy_above_hull_meV_per_atom": 0, "magnetic_order": "antiferromagnetic"}, "run_times": {"this_property": ["Our DFT code, r²SCAN+U single point with density of states (8 atoms, 10×10×10 k-mesh, 21×21×21 k-mesh for the density of states, spin-polarised): 32 s on 16 vCPUs (Intel Xeon)."]}}